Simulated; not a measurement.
{"formula": "LiCdAs", "space_group": "F-43m", "property": "large polarons", "method": {"name": "r²SCAN, by Fröhlich's model and Feynman's solution of it, from the band masses, the Born charges and the vibrations at Γ", "program": "dft", "known_error": "In our tests on six simple semiconductors and halides, the electrons' coupling lay within 20% of the value that follows from measurements in five (listed by Devreese, arXiv:cond-mat/0004497) and was half of it in CuCl (whose measured phonon we took from memory), and holes, edges of d or f bands and compounds of Pb, Bi or Po weren't tested."}, "notes": ["Spin–orbit coupling is left out. Where an edge is made of the levels of As, other than s levels, it can change that carrier's mass severalfold, and the other values change with the mass.", "Masses are in electron masses, at the polar phonons' energy from each band edge, and α is the Fröhlich coupling. The model leaves out short-range forces, which can trap a carrier whatever its α."], "caution": "Some of these results are doubtful; see the notes after them.", "structure": {"cell": {"a": 6.278}, "sites": [["Li", "4a", 0, 0, 0], ["Cd", "4b", 0.5, 0.5, 0.5], ["As", "4c", 0.25, 0.25, 0.25]], "relaxed_in": "r²SCAN", "starting_structure": "a calculated one from the Materials Project"}, "values": {"electron_frohlich_coupling": 0.151, "electron_polaron_binding_meV": 4.4, "electron_polaron_mass_m_e": 0.042, "hole_frohlich_coupling": 0.455, "hole_polaron_binding_meV": 13, "hole_polaron_mass_m_e": 0.44, "mean_longitudinal_polar_phonon_meV": 29}, "ground_state": {"method": "r²SCAN", "program": "dft", "energy_above_hull_meV_per_atom": 0, "magnetic_order": "none"}, "notes_on_the_results": {"notes": ["ε∞ is 11.60 and ε₀ is 19.3, and 1/ε∞ − 1/ε₀, as a mean over directions, is 0.0343. The longitudinal polar modes that screen most lie between 22 and 37 meV.", "Electrons, at Γ: the conductivity mass is 0.041, and α uses ⟨√m⟩² = 0.041. Summed over the polar modes, α is 0.15, and with a mean phonon of 29 meV the length √(ħ/2mω) is 56.4 Å. The polaron is bound by 4.4 meV, and its mass is 0.042.", "Holes, at Γ: the conductivity mass is 0.41, and α uses ⟨√m⟩² = 0.37, over 3 bands. Summed over the polar modes, α is 0.45, and with a mean phonon of 29 meV the length √(ħ/2mω) is 18.8 Å. The polaron is bound by 13.4 meV, and its mass is 0.44. With the band's anisotropy, the coupling is taken to add to the polaron's mass as α = 0.50 would in a round band. By direction and band, the masses run from about 0.036 to 1.9 or more, so one mass stands for them only roughly.", "With so narrow a calculated gap, ε∞ and a light band's mass can be far off, and the polarons' values with them.", "The remaining notes are on the crystal's structure and ground state.", "Learned potentials relaxed some other structures of this formula and put them higher, and DFT didn't calculate them, so one may still be lower.", "In r²SCAN, a gap as narrow as this crystal's is often half the real one, or less."]}, "run_times": {"this_property": ["r²SCAN DFPT Γ-point phonons, permittivity and Born charges with their ground state (3 atoms, 9×9×9 k-mesh, further k-points of its own for the field's response): 29 s on 4 vCPUs (AMD EPYC).", "r²SCAN single point with band energies (3 atoms, 7×7×7 k-mesh, bands at 49 k-points): 5 s on 4 vCPUs (AMD EPYC).", "Together these used 2.3 vCPU-minutes."]}}